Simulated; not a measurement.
{"material": "amorphous As₄₀Se₆₀", "family": "selector and phase-change alloys", "design": {"base": "As", "second": "Se", "second_percent": 60, "third": null, "third_percent": 0, "fourth": null, "fourth_percent": 0}, "nominal_atomic_percent": {"As": 40.0, "Se": 60.0}, "method": "A learned potential (a NEP) cooled 6 melts of about 100 atoms (starting temperature 1200 K) at 0.7 K/ps, under 0.3 GPa, and another, PET-MAD, annealed them. r²SCAN+rVV10 then relaxed each glass's atoms and volume at 0 K. The melts were cooled under a load, which was chosen to bring six trial glasses near their measured densities. So fast a quench leaves more disorder than a real glass has, and the composition may really crystallise or unmix. The cells were relaxed in r²SCAN+rVV10 at one k-point, without spin, first by VASP and then more tightly by our DFT code, which moved a cell's atoms by up to 0.53 Å. The density, the neighbours, the spectrum and HSE06's levels are our DFT code's, of the cells as it left them. The moduli, the formation energy and any dielectric constant are VASP's, of the cells as VASP had left them. A cell counts as relaxed if no force is over 0.15 eV/Å. A learned potential proposes how the ions follow a strain or a field, and directions in which it slides are pinned. That can leave one cell's modulus a fifth too high. The moduli are Voigt's averages, an upper bound. Neighbours are counted within 0.4 Å of the sum of their covalent radii but not across four-membered rings, and their means are over the atoms. The mean bond length averages each kind of bond's median. The formation energy is from the elements' crystals and molecules, whose runs had their own cutoff and k-meshes, with no correction. The electrons' responses are plain r²SCAN's. The spectrum is our DFT code's, of independent electrons on a 2×2×2 mesh, with the empty bands raised by HSE06's shift. Tauc's line is fitted where α is 100,000 to 400,000 per cm. The index is at 1550 nm, from that spectrum alone. The index leaves out the defects' absorption, below the Tauc gap or under 0.25 eV in r²SCAN. From that cut up to the foot of the range of Tauc's fit, or to 0.2 eV above the cut if that is higher, ε₂ is capped by a curve of Tauc's form, (1 − cut/E)², which is scaled to meet the spectrum there, so that ε₂ falls to zero with no step. That shape is a choice. The index's standard error holds the cut and the cap still. A nearly gapless cell's index can be a fifth from the others'. The gap between a cell's HSE06 levels is left out where its gap at Γ in r²SCAN+rVV10 is under 0.25 eV, as such a cell may have a lower state with spin. In plain r²SCAN the mean gap of the cells whose HSE06 gaps are given is 0.93 eV at Γ, but 0.81 eV on the spectrum's mesh, so a gap at Γ can overstate a cell's band gap.", "check_against_measurements": {"summary": "Against measurements on chalcogenide films and glasses, this method's mean error, and its root-mean-square error in a change, were: density 3% low and 4% (32 cases, and 1 with no value); Young's modulus 14% low and 20% (32 cases); index 7% high and 11% (18 cases); dielectric constant κ 4% high and 24% (8 cases, and 2 with no value); Tauc gap 22% low and 29% (27 cases). Over amorphous materials of all sorts, they were 1% high and 2% for 50 bond lengths, and 1% high and 13% for 53 coordination numbers. Between like materials the Tauc gap did no better than predicting no change. There were too few cases to judge dielectric constant κ. No formation energy or thermal conductivity was compared. The check didn't have the cap on the spectrum, or our DFT code's relaxation, spectra and levels, so the errors with those are untested.", "properties": {"density": {"bar": "met", "least_change_taken_as_resolved": "10%"}, "Young's modulus": {"bar": "missed, with an error in a change of 20%, against a bar of 13% and 44% for predicting no change", "least_change_taken_as_resolved": "22%"}, "refractive index": {"bar": "missed, with an error in a change of 11%, against a bar of 3.5% and 22% for predicting no change", "least_change_taken_as_resolved": "13%"}, "mean bond length": {"bar": "missed, with an error in a change of 2.7% among films, against a bar of 2% and 22% for predicting no change", "least_change_taken_as_resolved": "4%"}, "mean coordination number": {"bar": "missed, with an error in a change of 13% (15% among films), against a bar of 10% and 69% for predicting no change", "least_change_taken_as_resolved": "17%"}}, "failed": {"Tauc gap, between like materials": "an error in a change of 29%, against a bar of 9% and 24% for predicting no change"}}, "density_g_per_cm3": {"mean": 4.393, "standard_error": 0.023, "cells": 6}, "youngs_modulus_gpa": null, "refractive_index": {"mean": 2.822, "standard_error": 0.015, "cells": 6}, "static_dielectric_constant": {"mean": 10.766, "standard_error": 0.511, "cells": 3}, "tauc_gap_ev": {"mean": 1.568, "standard_error": 0.03, "cells": 6}, "mean_coordination": {"mean": 2.4, "standard_error": 0.005, "cells": 6}, "mean_bond_length_angstrom": {"mean": 2.424, "standard_error": 0.001, "cells": 6}, "formation_energy_ev_per_atom": {"mean": -0.033, "standard_error": 0.002, "cells": 6}, "reuss_lower_bound_on_youngs_modulus_gpa": null, "neighbours": {"As": {"As": {"number": 0.25, "median_distance_angstrom": 2.495}, "Se": {"number": 2.767, "median_distance_angstrom": 2.423}}, "Se": {"As": {"number": 1.844, "median_distance_angstrom": 2.423}, "Se": {"number": 0.144, "median_distance_angstrom": 2.353}}}, "spectrum": {"note": "Near and below the gap it includes the defect states that so fast a quench leaves. There one cell's transition can dominate, and so coarse a mesh can exaggerate it. Points that those lowest transitions dominate are left out.", "photon_energy_ev": [1.1, 1.6, 2.1, 2.6, 3.1, 3.6, 4.1, 4.6], "epsilon_2": [0.534, 0.772, 2.016, 5.276, 7.888, 9.28, 9.835, 9.817]}, "each_cells_hse06_gap_between_levels_at_gamma_ev": [1.329, null, 1.976, 1.457, 0.989, 1.004], "hse06_shift_of_the_spectrum_ev": 0.477, "each_cells_refractive_index": [2.795, 2.816, 2.767, 2.861, 2.826, 2.865], "notes_on_the_results": {"why_null": "Values of youngs_modulus_gpa and reuss_lower_bound_on_youngs_modulus_gpa that aren't known to be sound are left out.", "remarks": ["Cell 2 gave no response to a field. As VASP had left it, its gap in r²SCAN is under 0.25 eV, which is too narrow for a finite field.", "HSE06's highest filled and lowest empty levels at Γ may be a defect's.", "HSE06's shift is how much further apart it puts the six levels on each side of the gap, on average, than r²SCAN does.", "Tauc's line is fitted to the cells' mean r²SCAN spectrum of independent electrons, raised by HSE06's shift, where α is 100,000 to 400,000 cm⁻¹.", "The cells that have a spectrum have a mean density of 4.393 g/cm³.", "The index depends on the place and the shape of its cut. With a linear ramp from 0.2 eV below the cut to 0.2 eV above it, in place of the cap, it would be 2.838."]}, "run_times": ["melt and quench on a learned NEP in LAMMPS, and an anneal on PET-MAD-S 1.6, 6 runs (100 atoms): 1,158 to 1,281 s each on 4 vCPUs (AMD EPYC).", "r²SCAN+rVV10 relaxation in our DFT code, 6 runs (100 atoms): 86 to 178 s each on 8 vCPUs (AMD EPYC, Intel Xeon).", "r²SCAN optical spectrum and HSE06 levels in our DFT code, 6 runs (100 atoms): 147 to 213 s each on 16 vCPUs (AMD EPYC, Intel Xeon)."]}